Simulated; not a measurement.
{"formula": "NaLiPbO3", "space_group": "C2/m", "property": "relaxed structure and formation energy", "method": {"name": "r²SCAN", "program": "dft", "known_error": "On oxides and halides in our tests, it missed measured formation enthalpies by 0.07 eV per atom and volumes by 1% on average. Its competing phases and elements may have used any of our builds. Put on one zero, their energies agreed within 0.13 meV per atom in nine of ten, but about one magnetic run in fifty ended in another state."}, "notes": ["A learned potential took the relaxation's first steps, and DFT finished it. No distortion of lower symmetry was looked for, except any that an order of spins or orbitals brings, so the crystal may be unstable against one.", "The values with spin–orbit coupling rest on a further run, with no atom moved. All the others leave it out. In our tests on four compounds of Pb, formation energies lay 0.12 eV per atom below measured enthalpies on average without the coupling, and 0.03 below with it.", "The hull is built from a list of measured and predicted phases of these elements, in the same method. Most of those were relaxed by a learned potential and then loosely by DFT, which in a few left the potential's cell as it was.", "Without spin–orbit coupling, which lowers free atoms of Tl, Pb, Bi and Po, the cohesive energy is too high.", "A label such as Li1 counts that element's sites, in the structure's order.", "The formation energy is relative to bcc Na, bcc Li, fcc Pb and O₂ molecules.", "Our list of phases has no other structure of this formula, so none was compared.", "The gap in r²SCAN is typically 20 to 30% too narrow, by our tests."], "values": {"formation_energy_eV_per_atom": -1.532, "energy_above_hull_meV_per_atom": 8, "cohesive_energy_eV_per_atom": 3.86, "band_gap_eV": 1.96, "gap_is_direct": false, "least_direct_gap_eV": 2.07, "density_g_per_cm3": 6.57, "volume_Å3_per_atom": 12.01, "magnetic_order": "none", "formation_energy_with_spin_orbit_eV_per_atom": -1.492, "band_gap_with_spin_orbit_eV": 1.96, "least_direct_gap_with_spin_orbit_eV": 2.07, "dimensions_of_bonding": 3, "is_polar": false, "nearest_neighbours_Å": {"Li–O": 2.12, "Pb–O": 2.18, "Na–O": 2.36}, "neighbours": {"Na": "6 O (2 at 2.36, 2 at 2.38 and 2 at 2.44 Å) [NaO₆ octahedron, angles 84 to 100°]", "Li1": "6 O (2 at 2.12 and 4 at 2.40 Å, the nearest two 180° apart) [LiO₆ octahedron, uneven bonds, angles 85 to 95°]", "Li2": "6 O (4 at 2.22 and 2 at 2.44 Å) [LiO₆ octahedron, angles 85 to 95°]", "Pb": "6 O (2 at 2.18, 2 at 2.19 and 2 at 2.20 Å) [PbO₆ octahedron, angles 85 to 95°]", "O1": "2 Li at 2.12 and 2.44 Å, 2 Pb at 2.19 Å and 2 Na at 2.36 Å", "O2": "2 Pb at 2.18 and 2.20 Å, 2 Li at 2.22 and 2.40 Å and 2 Na at 2.38 and 2.44 Å"}, "shortest_distances_of_other_pairs_Å": {"Na–Na": 3.04, "Na–Li": 3.18, "Li–Pb": 3.21, "Pb–Pb": 3.22, "Na–Pb": 3.27, "Li–Li": 3.28}, "lowest_mixture_of_other_formulas": [{"formula": "Na3LiPb2O6", "space_group": "C2/m", "share_of_atoms": 0.667, "formation_energy_eV_per_atom": -1.518, "structure_is_from": "OQMD"}, {"formula": "Li2PbO3", "space_group": "C2/c", "share_of_atoms": 0.333, "formation_energy_eV_per_atom": -1.583, "structure_is_from": "the Materials Project"}], "energy_above_that_mixture_meV_per_atom": 8}, "structure": {"cell": {"a": 5.63, "b": 9.653, "c": 5.591, "beta": 108.37}, "sites": [["Na", "4g", 0, 0.3426, 0], ["Li", "2a", 0, 0, 0], ["Li", "2d", 0, 0.5, 0.5], ["Pb", "4h", 0, 0.167, 0.5], ["O", "4i", 0.2082, 0, 0.7431], ["O", "8j", 0.2419, 0.3321, 0.7202]], "relaxed_in": "r²SCAN", "before_relaxation": {"source": "a calculated one from the Open Quantum Materials Database", "space_group": "C2/m", "cell": {"a": 5.64, "b": 9.608, "c": 5.544, "beta": 108.99}, "sites": [["Na", "4g", 0, 0.342, 0], ["Li", "2a", 0, 0, 0], ["Li", "2d", 0, 0.5, 0.5], ["Pb", "4h", 0, 0.1674, 0.5], ["O", "4i", 0.2145, 0, 0.7469], ["O", "8j", 0.2441, 0.3353, 0.7249]]}}, "notes_on_the_results": {"notes": ["Through its 6 O, Na shares edges with 3 Na, 5 Li and 4 Pb, and corners with 2 Li and 4 Pb. Through its 6 O, Li1 shares edges with 6 Na, 2 Li and 4 Pb, and corners with 2 Li (Li–O–Li 172°) and 4 Pb. Through its 6 O, Li2 shares edges with 4 Na, 2 Li and 6 Pb, and corners with 4 Na and 2 Li (Li–O–Li 172°). Through its 6 O, Pb shares edges with 4 Na, 5 Li and 3 Pb, and corners with 4 Na and 2 Li.", "The relaxed crystal is itself among the listed phases, one from OQMD.", "No moments survive from a start with parallel spins.", "The band gap is indirect, from the zone-boundary point k = (0, 0, 0.5) to Γ. The least direct gap lies at Γ. Here k is in the reciprocal axes of the conventional cell."]}, "run_times": {"relaxation_and_ground_state": ["The learned potential PET-MAD, first guess at the structure, which DFT may not use (12 atoms): 13 s on 4 vCPUs (AMD EPYC).", "r²SCAN single point, 3 runs (12 atoms): from 9 s (36 k-points) to 21 s (256 k-points) on 4 vCPUs (Intel Xeon), summing to 45 s.", "r²SCAN relaxation (12 atoms, 4×4×4 k-mesh, 5 steps): 21 s on 4 vCPUs (Intel Xeon).", "r²SCAN single point with band energies (12 atoms, 4×4×4 k-mesh, bands at 150 k-points): 4 s on 16 vCPUs (AMD EPYC).", "r²SCAN single point with band energies (12 atoms, 4×4×4 k-mesh, bands at 20 k-points): 16 s on 4 vCPUs (Intel Xeon).", "r²SCAN+SOC single point with band energies (12 atoms, 36 k-points, bands at 11 k-points): 4 s on 16 vCPUs (Intel Xeon).", "Together these used 8.5 vCPU-minutes."]}}